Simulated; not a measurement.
{"formula": "HfB12", "space_group": "Fm-3m", "property": "electron–phonon coupling and superconductivity", "method": {"name": "Harmonic phonons and their coupling to the electrons by linear response in r²SCAN, without spin–orbit coupling, and then the isotropic Eliashberg equations, with an assumed μ* of 0.13, the conventional value (arXiv:cond-mat/9604124), which we take at the phonons' root mean square energy", "program": "dft", "known_error": "In our tests on 39 superconductors it gave 0.3 to 5.5 times the measured transition temperature, and typically 1.3 times, on 20 its λ was typically 1.5 times the value inferred from experiment, and a few metals that hardly superconduct, or don't, got transitions of up to 12 K."}, "notes": ["The mesh of phonons stands for a supercell 16 Å wide. The electrons' smearing of 0.4 eV, with which the phonons were calculated, can hide a weak charge-density wave. For the sums over the Fermi surface, the phonons and their coupling were interpolated onto a much denser mesh.", "Our own script gets the gap at 0 K, which is Δ and not 2Δ, from the isotropic transition by Mitrović's fit, the coherence length from that gap, and the penetration depth from λ and the plasma energy, as means over directions for a crystal without defects."], "structure": {"cell": {"a": 7.373}, "sites": [["Hf", "4a", 0, 0, 0], ["B", "48i", 0.5, 0.1698, 0.1698]], "relaxed_in": "r²SCAN", "starting_structure": "a calculated one from the Materials Project"}, "values": {"electron_phonon_coupling_lambda": 0.99, "lambda_by_the_element_that_moves": {"Hf": 0.72, "B": 0.27}, "three_lowest_branches_share_of_lambda_percent": 73, "most_strongly_coupled_share_of_the_zone_that_gives_half_of_lambda_percent": 30, "superconducting_temperature_K": 6.3, "superconducting_temperature_at_other_mu_star_K": {"0.10": 7.8, "0.16": 5.1}, "superconducting_temperature_anisotropic_K": 6.3, "superconducting_temperature_by_mcmillans_formula_K": 7.6, "superconducting_temperature_by_allen_and_dynes_formula_K": 8.1, "superconducting_gap_meV": 1.0, "gap_spread_percent": 15, "london_penetration_depth_nm": 41, "coherence_length_nm": 120, "sommerfeld_coefficient_with_phonon_enhancement_mJ_per_K2_per_mol_of_formula_units": 5.6, "states_of_both_spins_at_fermi_level_per_eV_per_atom": 0.09, "plasma_energy_eV": 6.7, "root_mean_square_fermi_speed_1e6_m_per_s": 1.21, "coupling_weighted_logarithmic_mean_phonon_energy_meV": 11, "coupling_weighted_root_mean_square_phonon_energy_meV": 36, "lambda_times_mean_square_phonon_energy_meV2": 1300, "phonon_energy_below_which_half_of_lambda_lies_meV": 7.0, "highest_phonon_energy_meV": 140}, "ground_state": {"method": "r²SCAN", "program": "dft", "energy_above_hull_meV_per_atom": 52, "magnetic_order": "none"}, "notes_on_the_results": {"notes": ["The anisotropic transition temperature is from equations that let the gap vary over the Fermi surface, and follow the density of states away from the Fermi level. At a quarter of that temperature, the middle 90% of the states at the Fermi level have gaps of 0.98 to 1.14 meV, a spread of 15% of their mean.", "With an eighth of the points on the mesh for the Fermi surface, λ comes out 1% higher, and the transition 0.3 K higher. The full mesh's density of states is within 3% of the converged one. There were 2 runs, in which the phonons' mesh, the k-points and the Fermi surface's mesh stood for supercells of the following widths. At 13, 38 and 102 Å, the softest phonons depended much on their interpolation, and λ was 0.98. The run at 16, 31 and 94 Å gave this result. Since another run had very soft or imaginary phonons, the crystal may be nearly unstable, and the result is rougher than usual. At q = (0.5, 0.5, 0.5) in the reciprocal axes of the cell that is given, where a distortion would double the primitive cell, the phonons are merely interpolated, so an instability there could be missed. Plainly interpolated, some phonons would be imaginary, and only their correction on a finer mesh of k-points makes them real, so λ is rougher than usual."]}, "run_times": {"this_property": ["r²SCAN single point, 2 runs (13 atoms): 7 s (5×5×5 k-mesh) and 9 s (1,024 k-points) on 4 vCPUs.", "r²SCAN relaxation (13 atoms, 7×7×7 k-mesh, 3 steps): 9 s on 4 vCPUs (Intel Xeon).", "r²SCAN DFPT electron–phonon coupling with its ground state, Boltzmann resistivity and Eliashberg equations, 2 runs (13 atoms): 43 min (6×6×6 k-mesh, 3×3×3 q-mesh, 18×18×18 fine k- and q-mesh) and 2.7 h (432 k-points, 16-point q-mesh, 8,192-point fine k- and q-mesh) on 16 vCPUs (AMD EPYC).", "Together these used 54 vCPU-hours."]}}